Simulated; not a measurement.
{"formula": "C10H22Cl4Cu2N2", "space_group": "P2_1/c", "property": "band gap", "method": {"name": "HSE06, without phonons or spin–orbit coupling, but for the values that name the coupling", "program": "dft"}, "notes": ["Coordinates of k are in the reciprocal axes of the conventional cell.", "The remaining notes are on the crystal's structure and ground state.", "r²SCAN binds monovalent Cu in halides too weakly against divalent Cu and the metal, by 0.3 to 0.5 eV for each Cu atom in our tests against measurement. So it makes the real CuCl, CuBr and CuI unstable, and halides with less Cu too stable."], "values": {"band_gap_eV": 4.53, "gap_type": "direct", "valence_top_at": "Γ", "conduction_bottom_at": "Γ", "least_direct_gap_eV": 4.53, "band_gap_with_spin_orbit_eV": 4.51}, "structure": {"cell": {"a": 8.453, "b": 15.594, "c": 5.835, "beta": 99.29}, "sites": [["N", "4e", 0.1655, 0.1334, 0.2425], ["H", "4e", 0.0245, 0.024, 0.254], ["H", "4e", 0.093, 0.1591, 0.0999], ["H", "4e", 0.1256, 0.1564, 0.3899], ["H", "4e", 0.1682, 0.0175, 0.0641], ["H", "4e", 0.2394, 0.0131, 0.5956], ["H", "4e", 0.249, 0.573, 0.9037], ["H", "4e", 0.3328, 0.2324, 0.2552], ["H", "4e", 0.3619, 0.146, 0.0688], ["H", "4e", 0.4219, 0.1394, 0.6011], ["H", "4e", 0.4322, 0.6446, 0.0819], ["H", "4e", 0.4648, 0.0045, 0.2361], ["Cu", "4e", 0.1879, 0.7334, 0.7388], ["C", "4e", 0.1481, 0.0382, 0.2359], ["C", "4e", 0.2668, 0.504, 0.9239], ["C", "4e", 0.3331, 0.1628, 0.2392], ["C", "4e", 0.4389, 0.0226, 0.4089], ["C", "4e", 0.4486, 0.1202, 0.4304], ["Cl", "4e", 0.0473, 0.168, 0.7154], ["Cl", "4e", 0.2851, 0.6588, 0.4607]], "relaxed_in": "r²SCAN+rVV10", "starting_structure": "a measured one from the Crystallography Open Database"}, "ground_state": {"method": "r²SCAN+rVV10", "program": "dft", "energy_above_hull_meV_per_atom": 69, "band_gap_eV": 3.11, "magnetic_order": "none"}, "notes_on_the_results": {"notes": ["The valence bands are as high at the zone-boundary point k = (0.5, 0, 0), to within 0.01 eV.", "The gap with spin–orbit coupling is HSE06's, less the 0.02 eV that the coupling takes from the gap in r²SCAN on this structure."], "on_the_method": {"known_error": "In our tests on ten ionic halides to which it gave 4 to 6 eV, HSE06 was 1.1 to 2.6 eV narrower than the measured band gap."}}, "run_times": {"this_property": ["HSE06 single point with band energies (80 atoms, 8 k-points, bands at 4 k-points): 34 s on 32 vCPUs (AMD EPYC).", "r²SCAN single point, 2 runs (80 atoms): 10 s (12 k-points) and 22 s (56 k-points) on 16 vCPUs (AMD EPYC).", "r²SCAN single point with band energies, 2 runs (80 atoms, 12 k-points): 14 s (bands at 10 k-points) and 30 s (bands at 46 k-points) on 16 vCPUs (AMD EPYC).", "r²SCAN+SOC single point with band energies (80 atoms, 12 k-points, with a search for the band edges over many further k-points): 32 s on 16 vCPUs (AMD EPYC).", "Together these used 47 vCPU-minutes.", "Of these, the runs added for a study of the band edges with spin–orbit coupling (methods run: r²SCAN, r²SCAN+SOC) used 29 vCPU-minutes.", "A calculation may also rest on runs that weren't added for it."]}}